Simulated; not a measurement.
{"film": "amorphous In–Ga–Zn oxide (In:Ga:Zn = 4:2:3)", "defect": "an oxygen vacancy", "method": "Plane-wave PAW DFT in VASP 6.6.1, with the potentials In_d, Ga_d_GW, Zn, O and H, at 450 eV, in a periodic amorphous cell of about 72 metal atoms, made self-consistent at the one k-point (¼, ¼, ¼). Each run begins with a rough one in PBEsol, which in a charged cell gives a BRMIX warning, as it starts from neutral atoms. Every run is a single point at a structure that r²SCAN relaxed in our DFT code, in a cell that a learned potential had quenched. A defect's structure is a minimum from a search about one site. It needn't be the lowest there, nor its charge the stable one. The cell has one defect for about 100 O, and a uniform background cancels any charge. Its O are matched to the perfect film's by the least movement, which also names any vacant site, and a distance from the defect is from the nearest of that site and its H. r²SCAN and LAK are meta-GGAs, and HSE06 is a screened hybrid. A shift is a core electron's binding energy, as XPS sees it, less its element's mean in the perfect cell. An initial-state shift has no hole, and is that of the depth of r²SCAN's 1s level, for the metals too. A shift with the hole comes from the cost in total energy of taking an electron from one atom's O 1s, In 3d, Ga 2p or Zn 2p shell and out of the cell, while the valence electrons relax, without spin, and the atoms and the other core electrons are held. That cost less the 1s level's depth is set against its mean over eight O, or two atoms of that metal, drawn at random from the perfect cell, and the difference is added to the initial-state shift. A defect's cell is aligned with the perfect one on the levels of the half of the atoms that lie furthest from the defect. The atoms described are any hydroxyl's O, the nearest metal to any H on metal and, where electrons are trapped, the nearby metal or pair of metals whose spheres gain most s electrons in r²SCAN. Beside an H, those must also match the metals that hold the electrons in our DFT code. If that leaves no O or no metal, the most changed one is added, which is that within 4 Å whose 1s level the defect moves most, up or down. In, Ga and Zn count as bonded to O within 2.65, 2.35 and 2.5 Å, and to H within 2.45, 2.2 and 2.25, and H to O within 1.3.", "film's_making": "The film is modelled by 6 cubic, periodic and stoichiometric cells of 168 atoms, with no surface and no hydrogen of their own. A learned potential cooled each from a melt, at 10 K/ps from 1,900 to 700 K, at no pressure. 2 more of this film's cells were dropped for beginning to crystallise. r²SCAN relaxed the cells to zero pressure, though a cube keeps a shear stress of about 1 GPa, and aged them: it put a vacancy (neutral, and +2) or a proton at each O, or a hydride beside each metal atom, relaxed, undid that and relaxed again, and kept any form that was over 0.04 eV lower with no O–O or metal–metal bond. A wider search can still find lower ones. A sputtered or ALD film isn't made so, and its structure may differ.", "known_errors": "An initial-state shift can have the wrong sign beside a defect: in our first 450 or so defects, r²SCAN's hole added 0.4 to 1.0 eV at a hydroxyl, and took 0.3 to 1.0 eV from a metal with trapped electrons, 0.2 ± 0.1 from a hydride's metal and 0.1 ± 0.2 from an O beside a vacancy. Beside a charged defect that was alone, with no free carriers, the shifts would be roughly 0.2 eV higher for each positive charge and lower for each negative one, which can be 100% of them, and that isn't added. The few drawn atoms leave the zero of the shifts with a hole unsure by about 0.04 eV, or 8% of a shift of 0.5 eV. In five defects' cells, a cutoff of 600 eV or four k-points moved r²SCAN's shifts by at most 0.01 eV, or 2% of their mean size. Between gases, such shifts were within about 5% of those of PySCF with all electrons, though each metal had only two or three gases. No larger cell was tried, and no second code has repeated a film.", "lab_check": "Against hydroxyls' measured O 1s shifts in eight crystalline hydroxides and oxyhydroxides, r²SCAN's were 14% (0.16 eV) off on average, mostly too small, which passes our bar of 25%. LAK's and HSE06's were 12% off. In amorphous InGaZnO₄, ZnGa₂O₄ and ZnAl₂O₄, seven separations of O 1s from a metal's line, less the same in that metal's own oxide, were 92% (0.23 eV) off in r²SCAN, which misses that bar, though the sources themselves scatter by 0.1 to 0.3 eV. The shifts of metal–metal bonds in GaSe and InSe had the right sign and were 33% too small, but are too few for a test. No shift at a vacancy or a hydride was checked.", "series": "XPS shifts: oxygen vacancies in amorphous In–Ga–Zn oxide (In:Ga:Zn = 4:2:3)", "cell": {"name": "cell 6, site 86", "atoms_with_no_defect": "In32 Ga16 Zn24 O96", "side_Å": 13.03, "film's_density_g/cm³": 6.04}, "charge": "0", "metals_about_the_vacant_site_in_the_perfect_film": "InGaZn", "atoms_within_4_Å_of_the_defect_or_described_below,_by_their_numbers_in_this_cell,_xyz_in_Å": "the vacant site: 0.00 0.00 0.00; Ga 47: -1.04 -1.21 -0.56; Zn 53: -0.72 1.29 -1.23; In 9: 0.75 0.30 2.31; O 85: -1.34 -0.13 2.52; O 157: -2.14 2.05 0.19; Zn 62: 1.79 2.35 0.33; O 76: -2.81 -1.06 0.45; O 126: -0.97 -2.88 0.42; O 146: 1.72 -1.67 2.03; O 137: 0.45 2.98 -0.98; O 159: 0.37 1.06 -2.97; O 100: 2.69 0.81 1.52; O 123: 0.62 2.49 1.90; O 120: 2.98 -1.35 -0.66; O 144: -1.88 -1.86 -2.13; Zn 58: -1.89 -2.07 2.07; O 141: -2.36 1.19 -2.28; In 25: -3.16 0.75 1.41; Ga 37: 3.23 -1.01 1.14; Zn 61: -1.07 3.27 1.18; O 81: 3.01 1.93 -1.09; Zn 64: 3.42 0.12 -1.76; In 18: 0.74 -3.56 1.43", "about_this_form": ["In r²SCAN this form's highest filled level lies 0.3 to 0.7 eV under the conduction edge. "], "atoms": [{"line": "O 1s of atom 126", "is": "the most changed O within 4 Å", "neighbours_(and_how_many_O_each_metal_has)": "Ga at 1.93 Å (3 O), Zn at 2.06 Å (5 O), In at 2.11 Å (6 O), In at 2.30 Å (6 O)", "from_the_defect_Å": 3.07, "in_the_perfect_film": "Ga at 1.87 Å (4 O), Zn at 2.07 Å (5 O), In at 2.12 Å (6 O), In at 2.30 Å (6 O)", "moved_from_there_Å": 0.1, "initial-state_shift_in_r²SCAN_eV": -0.07, "of_which_the_change_from_the_perfect_film_eV": -0.26, "shift_with_the_hole_eV": {"r²SCAN": -0.29, "LAK": -0.32, "HSE06": -0.33}}, {"line": "Ga 2p of atom 47", "is": "a metal with a share of the trapped electrons", "neighbours": "O at 1.90, 1.93 and 2.04 Å; nearest metal Zn at 2.60 Å", "from_the_defect_Å": 1.69, "in_the_perfect_film": "O at 1.83, 1.83, 1.87 and 1.92 Å; nearest metal Zn at 2.92 Å", "moved_from_there_Å": 0.15, "s_electrons_gained_in_r²SCAN": 0.16, "initial-state_shift_in_r²SCAN_eV": -0.08, "of_which_the_change_from_the_perfect_film_eV": -0.07, "shift_with_the_hole_eV": {"r²SCAN": -0.73, "LAK": -0.72, "HSE06": -0.83}}], "other_atoms_within_4_Å": {"columns": "the atom (and its neighbours), its distance from the defect in Å, its initial-state shift in r²SCAN, and the change in that from the perfect film, in eV", "rows": ["Zn 53 (4 O, was 5 O) 1.92 -0.14 0.60", "In 9 (5 O, was 6 O) 2.45 0.58 0.35", "O 85 (In3Zn) 2.86 0.48 0.06", "O 157 (InGaZn2) 2.97 -0.46 0.12", "Zn 62 (4 O) 2.98 0.52 0.14", "O 76 (In2GaZn) 3.04 0.18 -0.01", "O 146 (In2Ga) 3.14 0.25 0.07", "O 137 (InZn3) 3.17 -0.28 0.00", "O 159 (InGaZn) 3.18 -0.42 0.04", "O 100 (In2GaZn) 3.19 0.43 0.16", "O 123 (In2Zn2) 3.19 0.42 0.09", "O 120 (Ga2Zn) 3.34 0.14 0.09", "O 144 (In2GaZn, was InGaZn) 3.39 -0.15 -0.06", "Zn 58 (5 O) 3.48 -0.03 -0.04", "O 141 (GaZn2) 3.49 -0.98 -0.03", "In 25 (5 O) 3.54 -0.15 -0.04", "Ga 37 (5 O) 3.57 0.34 0.07", "Zn 61 (4 O) 3.64 -0.24 0.05", "O 81 (InZn3) 3.74 0.03 0.07", "Zn 64 (4 O) 3.85 0.11 0.02", "In 18 (6 O) 3.91 -0.21 0.01"]}, "initial-state_shifts_in_r²SCAN_of_the_cell's_95_O": {"mean_change_from_the_perfect_film_of_the_13_within_4_Å_eV": 0.03, "greatest_eV": {"here": 0.8, "at_the_same_sites_in_the_perfect_film": 0.78}, "number_over_+0.8_eV": {"here": 0, "at_the_same_sites_in_the_perfect_film": 0}}, "mean_seconds_for_one_hole_on_16_vCPUs,_with_the_last_two_starting_from_r²SCAN's_orbitals": {"the start in PBEsol": 266, "r²SCAN": 550, "LAK": 651, "HSE06": 3079}, "run_times": ["r²SCAN ground state, with core levels and field gradients, in VASP, 2 runs (167 to 168 atoms): 496 to 681 s each on 16 vCPUs (AMD EPYC, Intel Xeon).", "single points with a core hole in r²SCAN, then LAK, then HSE06, in VASP, 2 runs (167 atoms): 3,269 to 5,827 s each on 16 vCPUs (Intel Xeon).", "LAK ground state, with core levels and field gradients, in VASP (167 atoms): 880 s on 16 vCPUs (AMD EPYC).", "HSE06 ground state, with core levels and field gradients, in VASP (167 atoms): 3,812 s on 16 vCPUs (AMD EPYC)."]}